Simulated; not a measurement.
{"formula": "LaRuIn", "space_group": "Pnma", "property": "Mössbauer parameters", "of": {"nucleus": "99Ru"}, "method": {"name": "r²SCAN", "program": "dft", "known_error": "In our tests its isomer shifts missed 11 measured ones by 0.06 mm/s on average, of a range of 1.9."}, "notes": ["The parameters are for atoms at rest. Velocities are for the γ ray of 89.4 keV. The coupling is eQVzz, for the excited level's tabulated quadrupole moment Q of +231 mb (Stone, IAEA, INDC(NDS)-0833, 2021).", "The isomer shift is against Ru metal, from the density at the nucleus by a straight line that is fitted to the measured shifts of 11 sites. Four of those are complex ions, which we calculated in salts of our own choice. We haven't compared this nucleus's calculated couplings with measured ones.", "Spin–orbit coupling is left out, which can move the gradients at and beside In. In our tests it moved some heavy elements' by next to nothing, and Bi's in Bi₂Se₃ by over half."], "values": {"sites": {"Ru": {"isomer_shift_mm_per_s": -0.27, "quadrupole_coupling_mm_per_s": -0.68, "Vzz_1e21_V_per_m2": -8.74, "asymmetry": 0.01, "Vzz_axis": "towards a neighbouring In"}}}, "structure": {"cell": {"a": 7.457, "b": 4.067, "c": 9.067}, "sites": [["La", "4c", 0.0177, 0.25, 0.187], ["Ru", "4c", 0.267, 0.25, 0.8472], ["In", "4c", 0.1476, 0.25, 0.5507]], "relaxed_in": "r²SCAN", "starting_structure": "a calculated one from the Alexandria database"}, "ground_state": {"method": "r²SCAN", "program": "dft", "energy_above_hull_meV_per_atom": 70, "magnetic_order": "none"}, "notes_on_the_results": {"notes": ["By Löwdin's projections, Ru's d orbitals hold 7.60 electrons, and dxy + dx²−y² − (dxz + dyz)/2 − dz² is +0.13, with z along the axis of Vzz. These counts move charge from anions to cations, so they compare only between sites with like neighbours, and to about 0.03 electron. A positive imbalance makes Vzz more positive, but uneven p orbitals, which aren't counted, often outweigh it."]}, "run_times": {"this_property": ["r²SCAN single point with electric field gradients, 2 runs (12 atoms): 22 s (320 k-points) and 25 s (660 k-points) on 16 vCPUs (Intel Xeon).", "r²SCAN single point (12 atoms, 320 k-points): 33 s on 16 vCPUs (Intel Xeon).", "Together these used 21 vCPU-minutes."]}}